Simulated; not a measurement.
{"formula": "Fr2BrCl", "space_group": "R-3m", "property": "refractive index and optical absorption", "method": {"name": "r²SCAN+rVV10 by independent particles, moved to HSE06's gap, without excitons, local fields, phonons or spin–orbit coupling", "program": "dft", "known_error": "In our tests on 54 crystals with direct gaps over 1.2 eV, it missed the refractive index measured below the gap by 3% on average, while Abbe numbers were about a quarter too high, and absorption near the edge was often only half the measured."}, "notes": ["The onsets rest on HSE06's gap, which is too narrow in such halides, and leave out excitons, which lower a real edge and so take back part of that error. In our tests on five, that gap lay from 1.5 eV under the measured edge of absorption to 0.3 above it.", "The remaining notes are on the crystal's structure and ground state.", "Nearly all the compounds of Fr from which the hull is built are copies of like elements' compounds, so a missing competing phase is likelier than usual.", "The gap of a halide in r²SCAN+rVV10 is typically 25 to 35% too narrow, by our tests.", "With spin–orbit coupling a gap in r²SCAN+rVV10 is usually too narrow, so it needn't be nearer the real one than the gap without."], "caution": "Some of these results are doubtful; see the notes after them.", "structure": {"cell": {"a": 5.102, "c": 24.995}, "sites": [["Fr", "6c", 0, 0, 0.2457], ["Br", "3a", 0, 0, 0], ["Cl", "3b", 0, 0, 0.5]], "relaxed_in": "r²SCAN+rVV10", "starting_structure": "a guess, made by putting other elements into another crystal's structure, with its cell estimated from like compounds, by learned potentials and a fit to DFT's volumes"}, "values": {"refractive_index_at_long_wavelengths": 1.64, "electronic_permittivity": 2.68, "refractive_index_at_589_nm": 1.66, "birefringence_at_long_wavelengths": 0.002, "birefringence_at_589_nm": 0.002, "abbe_number": 41, "onset_of_direct_absorption_at_1_per_μm_eV": 5.29, "onset_above_band_gap_eV": 0.09, "onset_of_direct_absorption_at_10_per_μm_eV": 6.15, "direct_absorption_at_589_nm_per_μm": 0, "efficiency_of_an_ideal_solar_cell_0.5_μm_thick_by_direct_absorption_percent": 0.0}, "ground_state": {"method": "r²SCAN+rVV10", "program": "dft", "energy_above_hull_meV_per_atom": 52, "magnetic_order": "none"}, "notes_on_the_results": {"notes": ["Every transition is moved up by 0.71 eV, which makes the least direct gap 5.26 eV, as in HSE06. The band gap in HSE06 is 5.20 eV, and without phonons nothing is absorbed between the two.", "The transition across r²SCAN+rVV10's least direct gap, at Γ, is allowed: its Kane energy 2|p|²/m is 3.52 eV, as a mean over polarisations (5.3 across c and 0.00 along c). That is summed over the 2 transitions within about 0.03 eV of the lowest. Another strong transition lies only 0.08 eV higher, and isn't counted.", "The polarisations' onsets lie close together: their spread, from where one reaches 1 per μm to where all do, is 0.08 eV.", "Up to 12 eV, the mean ε₂, smoothed by 0.1 eV, has peaks of 2.3 at 7.7 eV and 3.6 at 9.9 eV.", "Spin–orbit coupling, which is left out, narrows the least direct gap by 0.21 eV, and may move the onsets by as much.", "The remaining notes are on the crystal's structure and ground state.", "Another structure of this formula, one built by analogy with a form of Cs₂BrCl, in space group P4/mmm, lies 44 meV per atom below the crystal."]}, "run_times": {"this_property": ["HSE06 single point (4 atoms, 32 k-points): 8 s on 16 vCPUs (Intel Xeon).", "r²SCAN+rVV10 single point with independent-particle optics, 2 runs (4 atoms, 108 k-points): 23 s (1 k-point for the optics, 17 empty bands) and 3.8 min (32 empty bands, k·p interpolation between the k-points) on 4 vCPUs (Intel Xeon).", "Together these used 19 vCPU-minutes."]}}